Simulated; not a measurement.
{"formula": "Rb4Mn3Cl10", "space_group": "I4/mmm", "property": "band gap and magnetic moments under pressure", "method": {"name": "r²SCAN+U+rVV10 (U = 1.7 eV on Mn), from cells of slightly less and more volume with the shape and atoms relaxed, at 0 K", "program": "dft", "known_error": "In our tests of r²SCAN on nine mostly stiff crystals without moments, the gap's dE/d ln V was on average 1.0 eV from the measured one and its dE/dP 7 meV per GPa, though a soft crystal's error per GPa can be many times that, and those tests say nothing of a magnet's slopes."}, "notes": ["The remaining notes are on the crystal's structure and ground state.", "In our tests on five chlorides and bromides, the gap in r²SCAN with a U was up to 1.5 eV too narrow.", "r²SCAN+U+rVV10 can choose the wrong magnetic order, or give one to a crystal that really has none."], "caution": "Some of these results are doubtful; see the notes after them.", "values": {"gap_slope_with_pressure_meV_per_GPa": null, "gap_slope_with_log_volume_eV": null, "least_direct_gap_slope_with_log_volume_eV": 0.06, "log_moment_slope_with_log_volume": 0.09, "hydrostatic_bulk_modulus_GPa": 31.0}, "structure": {"cell": {"a": 5.033, "c": 36.095}, "sites": [["Rb", "4e", 0, 0, 0.2996], ["Rb", "4e", 0, 0, 0.4318], ["Mn", "2a", 0, 0, 0], ["Mn", "4e", 0, 0, 0.141], ["Cl", "4c", 0, 0.5, 0], ["Cl", "4e", 0, 0, 0.0698], ["Cl", "4e", 0, 0, 0.21], ["Cl", "8g", 0, 0.5, 0.1379]], "relaxed_in": "r²SCAN+U+rVV10 (U = 1.7 eV on Mn)", "starting_structure": "a calculated one from the Alexandria database"}, "ground_state": {"method": "r²SCAN+U+rVV10", "program": "dft", "energy_above_hull_meV_per_atom": 0, "band_gap_eV": 4.65, "magnetic_order": "antiferromagnetic"}, "notes_on_the_results": {"notes": ["With 2% less and more volume (steps of 0.02 in ln V), and the shape and atoms relaxed, in the same magnetic order, the pressure changes by +0.65 and −0.59 GPa, which is a bulk modulus of 31.0 GPa. Each 1% of volume changes a by 0.33% and c by 0.34%.", "The r²SCAN+U+rVV10 gap changes by −7 meV when squeezed and by −24 meV when stretched. Those make no single slope, as the bottom of the conduction bands moves to another k-point when stretched. The squeezed side alone gives a dE/d ln V of 0.34 eV and the stretched side −1.18, and neither counts as a result.", "The least direct gap changes by −3 meV when squeezed and by 0 meV when stretched, so its dE/d ln V is 0.06 eV and its dE/dP is −1.8 meV per GPa. The two sides differ, so that slope is rough.", "The integral of the spin density's size, which is 0.85 μB per atom, changes by −0.19% when squeezed and by +0.18% when stretched, so d ln m/d ln V is 0.09.", "A slope of under 1 eV in the volume is within the method's error, so even its sign is unsure."]}, "run_times": {"this_property": ["r²SCAN+U+rVV10 relaxation in a fixed cell, 6 runs (34 atoms, 42 k-points, spin-polarised): from 52 s (2 steps) to 7.1 min (4 steps) on 16 vCPUs, summing to 15 min.", "r²SCAN+U+rVV10 single point with band energies, 3 runs (34 atoms, 42 k-points, spin-polarised): from 84 s (bands at 22 k-points) to 2.5 min (bands at 23 k-points) on 16 vCPUs (Intel Xeon), summing to 5.4 min.", "Together these used 5.4 vCPU-hours."]}}